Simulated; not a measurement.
{"formula": "Ca2PtCu3Sn4", "space_group": "P-4m2", "property": "electric field gradients and quadrupole couplings", "method": {"name": "r²SCAN", "program": "dft", "known_error": "These runs use's own PAW data, which differ from the ground state's."}, "notes": ["The gradients are for atoms at rest. Vzz is the tensor's principal value of largest size. A coupling is the size of eQVzz/h, for the isotope's tabulated quadrupole moment Q (Stone, IAEA, INDC(NDS)-0833, 2021). A site's number counts its element's sites in the structure's order.", "Spin–orbit coupling is left out, which can move the gradients at and beside Pt and Sn. In our tests it moved some heavy elements' by next to nothing, and Bi's in Bi₂Se₃ by over half.", "We haven't compared a gradient at Pt with measurement, so the known error doesn't cover it."], "caution": "Some of these results are doubtful; see the notes after them.", "structure": {"cell": {"a": 4.482, "c": 10.668}, "sites": [["Ca", "2g", 0, 0.5, 0.2384], ["Pt", "1a", 0, 0, 0], ["Cu", "1b", 0.5, 0.5, 0], ["Cu", "2g", 0, 0.5, 0.6336], ["Sn", "1c", 0.5, 0.5, 0.5], ["Sn", "1d", 0, 0, 0.5], ["Sn", "2g", 0, 0.5, 0.8701]], "relaxed_in": "r²SCAN", "starting_structure": "a calculated one from the Alexandria database"}, "values": {"sites": {"Ca": {"Vzz_1e21_V_per_m2": -0.4, "asymmetry": 0.94, "isotope": "43Ca", "quadrupole_coupling_size_MHz": 0.395, "highest_NQR_line_MHz": 0.077}, "Pt": {"Vzz_1e21_V_per_m2": 1.19, "asymmetry": 0.0, "Vzz_axis": "along c"}, "Cu1": {"Vzz_1e21_V_per_m2": 0.58, "asymmetry": 0.0, "isotope": "63Cu", "quadrupole_coupling_size_MHz": 3.09, "highest_NQR_line_MHz": 1.54}, "Cu2": {"Vzz_1e21_V_per_m2": -0.63, "asymmetry": 0.24, "isotope": "63Cu", "quadrupole_coupling_size_MHz": 3.34, "highest_NQR_line_MHz": 1.69}, "Sn1": {"Vzz_1e21_V_per_m2": -14.0, "asymmetry": 0.0}, "Sn2": {"Vzz_1e21_V_per_m2": -13.9, "asymmetry": 0.0}, "Sn3": {"Vzz_1e21_V_per_m2": 2.54, "asymmetry": 0.64}}}, "ground_state": {"method": "r²SCAN", "program": "dft", "energy_above_hull_meV_per_atom": 62, "magnetic_order": "none"}, "notes_on_the_results": {"notes": ["By Löwdin's projections in the DFT code, Pt's d orbitals hold 9.13 electrons, and dxy + dx²−y² − (dxz + dyz)/2 − dz² is 0.00, with z along the axis of Vzz. These counts move charge from anions to cations, so they compare only between sites with like neighbours, and to about 0.03 electron. A positive imbalance makes Vzz more positive, but uneven p orbitals, which aren't counted, often outweigh it.", "The gradient at Pt is what is left of large parts that cancel.", "At Ca, Cu1, Cu2, Sn1, Sn2 and Sn3, a coarser mesh of k-points may change the gradient by up to a quarter, or by 0.04 × 10²¹ V/m² where it is small.", "Where the asymmetry is near 1, Vzz's sign and axis say little."]}, "run_times": {"this_property": ["r²SCAN single point with electric field gradients (10 atoms, 1,960 k-points): 2.6 min on 4 vCPUs (Intel Xeon).", "r²SCAN single point with electric field gradients on a coarser k-mesh as a check (10 atoms, 864 k-points): 1.7 min on 4 vCPUs (Intel Xeon).", "r²SCAN single point (10 atoms, 384 k-points): 49 s on 4 vCPUs (AMD EPYC).", "Together these used 20 vCPU-minutes."]}}